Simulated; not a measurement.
{"formula": "Ta3C2", "space_group": "R-3m", "property": "phonon-limited electrical resistivity", "method": {"name": "Harmonic phonons and their coupling to the electrons by linear response in r²SCAN, without spin–orbit coupling, and then the Boltzmann equation, whose result our own script scales to the converged plasma energy", "program": "dft", "known_error": "In our tests it gave 0.35 to 1.6 times the measured resistivities of 37 compounds, and typically 0.85 times."}, "notes": ["The mesh of phonons stands for a supercell 12 Å wide. The electrons' smearing of 0.4 eV, with which the phonons were calculated, can hide a weak charge-density wave. For the sums over the Fermi surface, the phonons and their coupling were interpolated onto a much denser mesh.", "The resistivity that is given without an axis is the inverse of the conductivity's mean over directions, the mean free path is a mean too, and the plasma energy a root mean square.", "Spin–orbit coupling is left out, which may matter with Ta.", "In our tests on 20 superconductors, λ in r²SCAN was typically 1.5 times the value inferred from experiment."], "caution": "Some of these results are doubtful; see the notes after them.", "structure": {"cell": {"a": 3.134, "c": 22.419}, "sites": [["Ta", "3a", 0, 0, 0], ["Ta", "6c", 0, 0, 0.2207], ["C", "6c", 0, 0, 0.3919]], "relaxed_in": "r²SCAN", "starting_structure": "a calculated one from the Alexandria database"}, "values": {"resistivity_300K_microohm_cm": 14, "resistivity_by_axis_300K_microohm_cm": {"a": 19, "c": 9.4}, "resistivity_rise_300K_percent_per_K": 0.43, "resistivity_77K_microohm_cm": 1.8, "resistivity_of_8nm_wire_along_best_of_three_axes_300K_microohm_cm": 21, "current_weighted_mean_free_path_300K_nm": 9.5, "drude_lifetime_300K_fs": 12, "electronic_thermal_conductivity_by_wiedemann_franz_300K_W_per_m_K": 52, "plasma_energy_eV": 5.3, "plasma_energy_by_axis_eV": {"a": 4.6, "c": 6.6}, "root_mean_square_fermi_speed_1e6_m_per_s": 0.75, "states_of_both_spins_at_fermi_level_per_eV_per_atom": 0.25, "electron_phonon_coupling_lambda": 0.38, "transport_electron_phonon_coupling": 0.4, "phonon_energy_below_which_half_of_the_transport_coupling_lies_meV": 20, "phonon_energy_below_which_half_of_the_resistivity_at_77K_lies_meV": 17}, "ground_state": {"method": "r²SCAN", "program": "dft", "energy_above_hull_meV_per_atom": 3, "magnetic_order": "none"}, "notes_on_the_results": {"notes": ["In μΩ cm, the resistivity is 1207 times the transport coupling, λ_tr, over the square of the plasma energy in eV, times 0.84 for how fully 300 K excites the phonons, and times 0.99 for the rest: the current favours the states that scatter least, and the bands change within kT of the Fermi level. The rise with temperature and the value at 77 K are by Ziman's formula, which at 77 K lay 10 to 80% above the full Boltzmann equation in our tests.", "The wire is a square one along c, the best of three directions at right angles, whose walls scatter every electron diffusely. Wires in other directions may differ: in our two tests on cubic metals, they gave up to 7% more in NiAl, and about twice as much in ReO₃.", "The mean free path isn't scaled to the converged plasma energy, and its convergence with the mesh for the Fermi surface wasn't checked. With an eighth of the points on the mesh for the Fermi surface, the resistivity comes out 1% lower, and the wire's differs by 1%. The full mesh's density of states is within 3% of the converged one. The phonons' own mesh wasn't refined. The phonons were calculated directly at none of the wavevectors that would double the primitive cell, so an instability there could be missed."]}, "run_times": {"this_property": ["r²SCAN single point, 2 runs (5 atoms): 6 s (169 k-points) and 11 s (1,728 k-points) on 4 vCPUs (Intel Xeon).", "r²SCAN relaxation (5 atoms, 722 k-points, 4 steps): 11 s on 4 vCPUs (Intel Xeon).", "r²SCAN DFPT electron–phonon coupling with its ground state, Boltzmann resistivity and Eliashberg equations (5 atoms, 675 k-points, 25-point q-mesh, 12,800-point fine k- and q-mesh): 21 min on 60 vCPUs (Intel Xeon).", "Together these used 21 vCPU-hours."]}}